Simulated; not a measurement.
{"formula": "RbI", "space_group": "Fm-3m", "property": "the electronic and static permittivities, Born charges and optical vibrations at Γ", "method": {"name": "the dielectric response, starting from the crystal as relaxed in HSE06+D3", "program": "our DFT code", "run_in": "HSE06+D3", "as_run": ["Our DFT code calculated the response to a field and the vibrations at Γ by perturbation theory in HSE06+D3, for the relaxed crystal."], "by_quantity": ["birefringence: HSE06+D3, of the electrons alone, at long wavelengths; in size", "refractive index: HSE06+D3, of the electrons alone, at long wavelengths"], "in_general": "Perturbation theory gives the electronic permittivity and, except in most magnets, the Born charges. Where it can't take the ground state's functional, another stands in. Harmonic vibrations give the ions' part. Against measurements, r²SCAN's electronic permittivity was typically 5% off (HSE06's 2%), at worst 31% high or 66% low, and the top frequency 3%. Across 120 crystals, r²SCAN's static permittivity was typically 4% off below 20, and 21% above. Our DFT code gives the electrons' response and force constants. A repeat uses VASP. Our own scripts take slopes where runs give only forces or Berry phases, impose symmetry and sum rules, find the modes, and apply Gonze and Lee's formulas."}, "notes": ["Our DFT code calculated the response to a field and the vibrations at Γ by perturbation theory in HSE06+D3, for the relaxed crystal."], "values": {"electronic_permittivity": 2.74, "static_permittivity": 4.6, "refractive_index": 1.654, "birefringence": 0, "lowest_optical_vibration_at_Γ_in_cm⁻¹": 85, "highest_vibration_at_Γ_without_the_longitudinal_shift_in_cm⁻¹": 85, "highest_vibration_at_Γ_with_the_longitudinal_shift_in_cm⁻¹": 110}, "structure": {"cell": {"a": 7.211}, "sites": [["Rb", "4a", 0, 0, 0], ["I", "4b", 0.5, 0.5, 0.5]], "relaxed_in": "HSE06+D3", "starting_structure": "a measured one from the Crystallography Open Database"}, "notes_on_the_results": {"notes": ["Electronic permittivity ε∞, with the ions held: 2.74. Well below the gap and above the vibrations, the mean gives a refractive index of 1.654.", "Born charges in e, as means over directions: Rb +1.14, I −1.14.", "Static permittivity, with the ions free and the cell held: 4.60. The ions' part comes from the vibration at 85 cm⁻¹, whose kinetic energy is 60% Rb and 40% I.", "Optical vibrations at Γ, without the longitudinal shift, in cm⁻¹: 85* (×3). Those marked * are infrared-active. With the field that a long polar wave brings, the highest frequency in any direction is 110 cm⁻¹."]}, "run_times": {"this_calculation": ["Our DFT code, HSE06+D3 DFPT Γ-point phonons with their ground state (2 atoms, 5×5×5 k-mesh): 33 s on 16 vCPUs (Intel Xeon).", "Our DFT code, HSE06 single point (2 atoms, 3×3×3 k-mesh): 3 s on 16 vCPUs (Intel Xeon).", "Our DFT code, HSE06 DFPT permittivity and Born charges with their ground state (2 atoms, 3×3×3 k-mesh, 4×4×4 k-mesh for the field's response in a reduced basis, 3×3×3 k-mesh for the exact exchange in that response): 41 s on 16 vCPUs (Intel Xeon).", "Together these used 21 vCPU-minutes."]}}